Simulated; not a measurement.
{"formula": "ZnV2O6", "space_group": "Pbcn", "property": "point defect", "of": {"defect": "N on O's site", "site": ["O", "8d", 0.0837, 0.1247, 0.5988]}, "method": {"name": "r²SCAN supercell at one k-point, searched from several starting structures in PBEsol, relaxed in VASP, given its energies by single points in our DFT code, corrected for its size, and set against HSE06's band edges", "program": "VASP 6.6.1 for the supercells' structures, with our DFT code for their energies, our DFT code for the band edges and the permittivity, and pydefect 0.10.1 for the correction", "known_error": "Twenty-four acceptors' levels were 0.26 eV from measured ones on average, and mostly too deep; formation energies were 0.5 eV off for Schottky and Frenkel pairs, nearly all in halides, and a like calculation of neutral oxygen vacancies was 0.8 eV off. All those tests but the oxygen vacancies' had VASP's energies for the supercells, and not our DFT code's. The cells weren't relaxed again in our DFT code, which would usually change the energies only slightly. A capture's relaxation and emission peak are more sensitive to that."}, "notes": ["No charge more positive than +3 was calculated, though it may reach one, so a level may be missing, and the formation energy too high. Only the nearest neighbours are listed, so longer bonds may be left out. In such a compound of V, HSE06's gap may be too wide as well as too narrow, and the levels' depths err with it. The edges' error also passes into the formation energies of charged states, and of those with a shallow or localised carrier.", "The remaining notes are on the crystal's structure and ground state.", "In our tests on thirteen oxides of pentavalent V, the gap in r²SCAN was from 13% narrower than the measured one to 30% wider, and more often wider."], "caution": "The crystal's structure or ground state is in some doubt; see the notes after the results.", "values": {"host_band_gap_eV": 3.51, "stable_charges": null, "transition_levels": [{"charges": "+3/-1", "above_valence_band_eV": null, "below_conduction_band_eV": null}], "formation_energy_with_fermi_level_at_valence_band_top_eV": {"+3": null, "+2": 0.43, "+1": null, "0": 4.44, "-1": 5.9}, "formation_energy_with_fermi_level_in_mid_gap_eV": null, "growth_for_these_energies": {"favours_the_defect": "most", "chemical_potentials_from_elements_at_0_K_eV": {"N": -1.03, "O": -1.4}, "in_equilibrium_with": ["the phases into which the crystal would decompose, in its place", "N₂ gas at 1000 K and 1 bar", "solid V₂O₅ from our own calculations", "solid V₆O₁₃ from the Materials Project"]}, "capture_of_a_carrier": {"charge_before": 0, "captures": "electron", "zero_phonon_line_eV": 2.05, "relaxation_energy_eV": 0.77, "mean_phonon_energy_meV": 77, "huang_rhys_factor": 10.0, "classical_barrier_to_nonradiative_capture_eV": 0.54, "emission_peak_if_radiative_eV": 1.29, "emission_width_at_300_K_eV": 0.6}}, "structure": {"cell": {"a": 13.515, "b": 5.589, "c": 4.778}, "sites": [["Zn", "4c", 0, 0.188, 0.25], ["V", "8d", 0.1627, 0.3158, 0.7464], ["O", "8d", 0.0837, 0.1247, 0.5988], ["O", "8d", 0.0984, 0.3997, 0.0516], ["O", "8d", 0.2467, 0.3644, 0.4046]], "relaxed_in": "r²SCAN", "starting_structure": "a calculated one from the Materials Cloud three-dimensional crystals database, as copied in the data set Massive Atomic Diversity"}, "ground_state": {"method": "r²SCAN", "program": "our DFT code", "energy_above_hull_meV_per_atom": 11, "magnetic_order": "none"}, "notes_on_the_results": {"notes": ["Charges from +3 to −1 were calculated, in a supercell of 144 atoms whose images lie 11.1 Å apart. There, at one mean-value k-point, away from Γ, VASP relaxed 20 defect structures with PBEsol, and then, with r²SCAN, the best at each charge that the defect held. A relaxation stops, often at its first step in the second functional, once it is predicted to gain under 4 meV more in the first or 8 meV in the second, and that gain is counted. One that runs out of steps may have up to 50 meV left. The size correction (after Kumagai and Oba) uses a static permittivity of 22 to 34 by axis. Of three sites it is on the one that is lowest at a charge of −1, by 0.00 and 0.12 eV in PBEsol. Its other charges were started only there, and on another site its levels may differ.", "Aligned by the mean electrostatic potential, HSE06's valence-band top lies 0.64 eV below r²SCAN's, and its conduction-band bottom 0.45 eV above r²SCAN's, whose gap is 2.41 eV with the supercell's settings. Unless it is said below, a deep level stays put while those edges move, so its depth changes by that edge's shift.", "The formation energies and levels are from single points in our DFT code with r²SCAN, at the same k-point, on the structures that VASP relaxed: the perfect cell's and the defect's at charges of +3, +2, +1, 0 and −1. The elements' energies are our DFT code's too, as the chemical potentials are. The structures, the spins, the orbitals that decide which states count and the relaxation that follows a capture are VASP's. So are r²SCAN's own gap and band edges above, and the energy by which the perfect crystal traps a carrier, which therefore compares only roughly with the energies here.", "At a charge of −1, it has 1 V at 1.64 Å and 1 Zn at 2.00 Å, where O had 1 V at 1.67 Å and 1 Zn at 2.05 Å. At a charge of +3, it has 2 O at 1.39 to 1.42 Å, where O had 1 V at 1.67 Å (of which 1 V is now 2.00 Å away), and lies 1.4 Å off the site.", "At a charge of +1 it or the atoms near it can rearrange, but the best such structure that was found didn't come out stable: it has 1 O at 1.39 Å, where O had 1 V at 1.67 Å (of which 1 V is now 1.87 Å away), and lies 0.7 Å off the site.", "These energies put the crystal 11 meV per atom above its competing phases of other formulas, which is within the functional's error, so it is taken as level with them, which narrows the chemical potentials' range or fixes them.", "At a charge of 0 the defect can capture an electron from the conduction-band bottom, which frees 2.05 eV. The atoms then move, by 1.4 amu^½ Å in mass-weighted distance, and give 0.77 eV to phonons, so the emission peaks at 1.29 eV. Of that relaxation, 0.18 eV is the correction for the cell's size, mostly for the ions' polarisation beyond it. The motion and its forces are only those within the cell. By the forces that set off that motion, the phonons' mean energy is 77 meV, and so the Huang–Rhys factor is 10.0. That makes the band 0.57 eV wide at half its height in the cold, and 0.60 eV at 300 K. The two states' parabolas cross 0.54 eV up, which is the classical barrier to capture without light. Any error in HSE06's gap passes into these energies. This capture is at the level (0/−1), 1.45 eV above the valence-band top and 2.05 eV below the conduction-band bottom. That isn't among the levels above, since the state at a charge of 0 didn't come out stable. In that state, with one unpaired electron and 62% of the atoms' spin on one N, it has 1 V at 1.77 Å and 2 Zn at 2.02 to 2.12 Å, where O had 1 V at 1.67 Å and 2 Zn at 2.05 to 2.20 Å. Stiff modes rule the phonons' mean energy, so the Huang–Rhys factor is a lower bound. The electron is taken from its band's edge, though by this method it first traps itself in this crystal, by 0.35 eV, which would lower the zero-phonon line by as much. In our tests in GaN, this method's emission peaks were 0.15 to 0.9 eV too low.", "N₂ and O₂ are taken as no richer than at 1000 K and 1 bar, and all else is at 0 K. With the Fermi level near enough to the valence-band top its energy is below zero, so it would form until it had pushed the Fermi level back.", "With two or more holes, this defect may have a lower structure than the search found, since the atoms around it can then bond or move in more ways than were tried. So the values that this is likeliest to change aren't given, and the others are for the structures that were found.", "The remaining notes are on the crystal's structure and ground state.", "Another structure of this formula, one from the Materials Project in space group C2/m, lies 6 meV per atom below the crystal."]}, "run_times": {"this_property": ["Our DFT code, r²SCAN single point, 7 runs: from 17 s (36 atoms, 24 k-points) to 7.5 min (144 atoms, 1 k-point, spin-polarised) on 4 vCPUs, summing to 24 min.", "Our DFT code, HSE06 single point with band energies (36 atoms, 24 k-points, bands at 6 k-points): 4.4 min on 16 vCPUs (AMD EPYC).", "Our DFT code, r²SCAN single point with band energies (36 atoms, 64 k-points, bands at 4 k-points): 8 s on 16 vCPUs (AMD EPYC).", "Our DFT code, r²SCAN DFPT Γ-point phonons, permittivity and Born charges with their ground state (36 atoms, 40 k-points, further k-points of its own for the field's response): 1.8 min on 16 vCPUs (AMD EPYC).", "pydefect, finite-size charge corrections, 23 runs: 2 to 4 s each on 4 vCPUs, summing to 61 s.", "Its runs, timed or not, include those on the perfect crystal, and any on an element, but not those behind its hull of competing phases."]}}